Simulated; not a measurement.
{"formula": "Ca2Au4Ga3Sn", "space_group": "P-4m2", "property": "plasma frequency and Fermi velocity", "method": {"name": "r²SCAN", "program": "The DFT code and BoltzTraP2 26.3.1", "known_error": "In our tests on 28 metals, its plasma frequencies missed the measured ones by 13% in the median and were mostly too high, most of all in the magnets Fe and FeSn, at 1.7 and 2.6 times the measured."}, "notes": ["BoltzTraP2 interpolated the bands from 252 irreducible k-points. The sums over the Fermi surface are at 300 K, without spin–orbit coupling. The plasma frequency is Drude's, unscreened. All electrons are taken to have one mean free path λ, which isn't calculated. Correlations that make electrons heavier are left out."], "structure": {"cell": {"a": 4.417, "c": 10.877}, "sites": [["Ca", "2g", 0, 0.5, 0.2387], ["Au", "1a", 0, 0, 0], ["Au", "1b", 0.5, 0.5, 0], ["Au", "2g", 0, 0.5, 0.6486], ["Ga", "1c", 0.5, 0.5, 0.5], ["Ga", "2g", 0, 0.5, 0.8771], ["Sn", "1d", 0, 0, 0.5]], "relaxed_in": "r²SCAN", "starting_structure": "a calculated one from the Alexandria database"}, "values": {"plasma_frequency_eV": 5.45, "rms_fermi_velocity_1e5_m_per_s": 8.04, "resistivity_times_mean_free_path_1e-16_ohm_m2": 13.9, "lowest_plasma_frequency_eV": 3.9, "highest_plasma_frequency_eV": 6.07, "resistivity_times_mean_free_path_along_best_axis_1e-16_ohm_m2": 10.7, "resistivity_times_mean_free_path_along_worst_axis_1e-16_ohm_m2": 33.7}, "ground_state": {"method": "r²SCAN", "program": "dft", "energy_above_hull_meV_per_atom": 16, "magnetic_order": "none"}, "notes_on_the_results": {"notes": ["The plasma frequency is 6.07 eV in the ab plane and 3.90 along c, with a root mean square of 5.45. On their own k-mesh, these sums have 0.37 states per eV and atom at the Fermi level.", "The resistivity times λ is 10.7 × 10⁻¹⁶ Ω m² in the ab plane and 33.7 along c, with a harmonic mean of 13.9."]}, "run_times": {"this_property": ["r²SCAN single point with band energies (10 atoms, 200 k-points, bands at 50 k-points): 32 s on 4 vCPUs (AMD EPYC).", "r²SCAN single point with band energies, 4 runs (10 atoms, 200 k-points): from 15 s (bands at 105 k-points) to 53 s (bands at 320 k-points) on 16 vCPUs (AMD EPYC), summing to 2.5 min.", "BoltzTraP2, band interpolation and Boltzmann transport, 3 runs (10 atoms, 7 bands): from 9 s (252 irreducible k-points) to 12 s (105 irreducible k-points) on 4 vCPUs (Intel Xeon), summing to 31 s.", "Together these used 45 vCPU-minutes."]}}